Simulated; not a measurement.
{"formula": "K3SrNp2O9", "space_group": "P3m1", "property": "electric field gradients and quadrupole couplings", "method": {"name": "r²SCAN+U (U = 1 eV on Np)", "program": "dft", "known_error": "In our tests on 74 crystals, none a known magnet or with a U, 83 quadrupole couplings lay typically 10% from the measured ones, but small ones can be far off, and in four salts with nearly degenerate d orbitals Fe's Mössbauer splittings were mostly 1.6 to 3 times too large."}, "notes": ["The gradients are for atoms at rest. Vzz is the tensor's principal value of largest size. A coupling is the size of eQVzz/h, for the isotope's tabulated quadrupole moment Q (Stone, IAEA, INDC(NDS)-0833, 2021). A site's number counts its element's sites in the structure's order.", "Spin–orbit coupling is left out, which can move the gradients at and beside Np. In our tests it moved some heavy elements' by next to nothing, and Bi's in Bi₂Se₃ by over half.", "The gradients are those of the magnetic state, whose order, uneven filling of the orbitals or slight distortion can give a site a gradient or an asymmetry that the structure's symmetry forbids. Where it makes a site's atoms differ, the largest is given. An NQR line leaves out the hyperfine field of that order, which would split it.", "The remaining notes are on the crystal's structure and ground state.", "The ground state's moments on neptunium are the spins alone, without the orbital moments that spin–orbit coupling brings. The real moments on neptunium, and their order, may be quite different, or they may vanish.", "With spin–orbit coupling a gap in r²SCAN+U is usually too narrow, so it needn't be nearer the real one than the gap without.", "r²SCAN+U can choose the wrong magnetic order, or give one to a crystal that really has none.", "With a U, an order of the f orbitals can distort a crystal far more than it really does."], "caution": "The crystal's structure or ground state is in some doubt; see the notes after the results.", "values": {"sites": {"K1": {"Vzz_1e21_V_per_m2": -0.084, "asymmetry": 0.0, "Vzz_axis": "along c", "isotope": "39K", "quadrupole_coupling_size_MHz": 0.122, "highest_NQR_line_MHz": 0.061}, "K2": {"Vzz_1e21_V_per_m2": 0.29, "asymmetry": 0.0, "Vzz_axis": "along c", "isotope": "39K", "quadrupole_coupling_size_MHz": 0.426, "highest_NQR_line_MHz": 0.213}, "K3": {"Vzz_1e21_V_per_m2": -0.183, "asymmetry": 0.0, "Vzz_axis": "along c", "isotope": "39K", "quadrupole_coupling_size_MHz": 0.266, "highest_NQR_line_MHz": 0.133}, "Sr": {"Vzz_1e21_V_per_m2": -2.33, "asymmetry": 0.0, "isotope": "87Sr", "quadrupole_coupling_size_MHz": 17.2, "highest_NQR_line_MHz": 2.87}, "Np1": {"Vzz_1e21_V_per_m2": null}, "Np2": {"Vzz_1e21_V_per_m2": null}, "O1": {"Vzz_1e21_V_per_m2": 2.85, "asymmetry": 0.03, "isotope": "17O", "quadrupole_coupling_size_MHz": 1.76, "highest_NQR_line_MHz": 0.529}, "O2": {"Vzz_1e21_V_per_m2": 5.5, "asymmetry": 0.01, "isotope": "17O", "quadrupole_coupling_size_MHz": 3.4, "highest_NQR_line_MHz": 1.02}, "O3": {"Vzz_1e21_V_per_m2": 1.74, "asymmetry": 0.19, "isotope": "17O", "quadrupole_coupling_size_MHz": 1.07, "highest_NQR_line_MHz": 0.32}}}, "structure": {"cell": {"a": 6.137, "c": 7.579}, "sites": [["K", "1a", 0, 0, 0], ["K", "1b", "1/3", "2/3", 0.3295], ["K", "1c", "2/3", "1/3", 0.6494], ["Sr", "1a", 0, 0, 0.4927], ["Np", "1b", "1/3", "2/3", 0.8364], ["Np", "1c", "2/3", "1/3", 0.1539], ["O", "3d", 0.1831, 0.8169, 0.6882], ["O", "3d", 0.4955, 0.5045, 0.991], ["O", "3d", 0.8185, 0.1815, 0.3016]], "relaxed_in": "r²SCAN+U (U = 1 eV on Np)", "starting_structure": "a calculated one from the Alexandria database"}, "ground_state": {"method": "r²SCAN+U", "program": "dft", "energy_above_hull_meV_per_atom": 70, "magnetic_order": "ferromagnetic", "kind_of_order_is_decided_in_this_method": false}, "notes_on_the_results": {"notes": ["In 10²¹ V/m², Vzz comes out as +12.4 (asymmetry 0.00) at Np1 and +19.5 (asymmetry 0.00) at Np2. That isn't given as a value, since the f shell may be partly filled, and this calculation can't be relied on for which of its orbitals are filled.", "The remaining notes are on the crystal's structure and ground state.", "The crystal's relaxation began in space group P-3m1 with 15 atoms in the primitive cell, and didn't keep that symmetry.", "The magnetic order is undecided, since the lowest states are too close to rank with confidence.", "The electrons with a U may settle in several states, and this is the lowest that a search found in this cell."]}, "run_times": {"this_property": ["r²SCAN+U single point with electric field gradients (15 atoms, 144 k-points, spin-polarised): 96 s on 4 vCPUs (Intel Xeon)."]}}